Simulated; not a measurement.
{"formula": "Hf6ZnIn2", "space_group": "P-62m", "property": "relaxed structure and formation energy", "method": {"name": "r²SCAN", "program": "dft", "known_error": "On alloys and other crystals with few anions or none in our tests, it missed measured formation enthalpies by 0.05 eV per atom and volumes by 1.5% on average. Its competing phases and elements may have used any of our builds. Put on one zero, their energies agreed within 0.13 meV per atom in nine of ten, but about one magnetic run in fifty ended in another state."}, "notes": ["A learned potential took the relaxation's first steps, and DFT finished it. No distortion of lower symmetry was looked for, except any that an order of spins or orbitals brings, so the crystal may be unstable against one.", "The values with spin–orbit coupling rest on a further run, with no atom moved. All the others leave it out.", "The hull is built from a list of measured and predicted phases of these elements, in the same method. Most of those were relaxed by a learned potential and then loosely by DFT, which in a few left the potential's cell as it was.", "In our tests the cohesive energies of 22 transition metals missed by 0.4 eV per atom on average, and a compound carries its elements' errors in proportion.", "The states at the Fermi level are averaged over about 0.1 eV.", "A label such as Hf1 counts that element's sites, in the structure's order.", "The formation energy is relative to hcp Hf, hcp Zn and tetragonal In.", "Our list of phases has no other structure of this formula, so none was compared."], "values": {"formation_energy_eV_per_atom": -0.174, "energy_above_hull_meV_per_atom": 40, "cohesive_energy_eV_per_atom": 5.11, "band_gap_eV": 0.0, "states_at_fermi_level_per_eV_per_atom": 0.74, "unenhanced_sommerfeld_coefficient_mJ_per_K2_per_mol_of_atoms": 1.75, "density_g_per_cm3": 11.87, "volume_Å3_per_atom": 21.24, "magnetic_order": "none", "formation_energy_with_spin_orbit_eV_per_atom": -0.177, "band_gap_with_spin_orbit_eV": 0.0, "states_at_fermi_level_with_spin_orbit_per_eV_per_atom": 0.76, "dimensions_of_bonding": 3, "is_polar": false, "nearest_neighbours_Å": {"Hf–Zn": 2.7, "Hf–In": 3.01}, "neighbours": {"Hf1": "4 In at 3.02 Å, 1 Zn at 3.09 Å and 8 Hf (4 at 3.23, 2 at 3.31 and 2 at 3.45 Å)", "Hf2": "2 Zn at 2.70 Å (79° apart), 2 In at 3.01 Å and 10 Hf at 3.23 to 3.60 Å", "Zn": "9 Hf (6 at 2.70 and 3 at 3.09 Å)", "In": "9 Hf (3 at 3.01 and 6 at 3.02 Å) and 2 In at 3.45 Å"}, "shortest_distances_of_other_pairs_Å": {"Zn–Zn": 3.45}, "lowest_mixture_of_other_formulas": [{"formula": "Hf2In", "space_group": "I4/mmm", "share_of_atoms": 0.667, "formation_energy_eV_per_atom": -0.22, "structure_is_by_analogy": true}, {"formula": "Hf2Zn", "space_group": "I4/mmm", "share_of_atoms": 0.333, "formation_energy_eV_per_atom": -0.202, "structure_is_from": "the Materials Project"}], "energy_above_that_mixture_meV_per_atom": 40}, "structure": {"cell": {"a": 8.002, "c": 3.446}, "sites": [["Hf", "3f", 0.3867, 0, 0], ["Hf", "3g", 0.7402, 0, 0.5], ["Zn", "1a", 0, 0, 0], ["In", "2d", "1/3", "2/3", 0.5]], "relaxed_in": "r²SCAN", "before_relaxation": {"source": "a calculated one from the Alexandria database", "space_group": "P-62m", "cell": {"a": 8.073, "c": 3.428}, "sites": [["Hf", "3f", 0.3846, 0, 0], ["Hf", "3g", 0.7385, 0, 0.5], ["Zn", "1a", 0, 0, 0], ["In", "2d", "1/3", "2/3", 0.5]]}}, "notes_on_the_results": {"notes": ["No lower state came from starting with parallel or opposed spins."]}, "run_times": {"relaxation_and_ground_state": ["The learned potential PET-MAD, first guess at the structure, which DFT may not use (9 atoms): 11 s on 4 vCPUs (AMD EPYC).", "r²SCAN single point, 10 runs (9 atoms): from 17 s (250 k-points, light settings) to 2.3 min (250 k-points, spin-polarised, light settings) on 4 vCPUs (Intel Xeon), summing to 11 min.", "r²SCAN single point, 2 runs (18 atoms, spin-polarised, light settings): 39 s (180 k-points) and 46 s (5×5×5 k-mesh) on 16 vCPUs (Intel Xeon).", "r²SCAN relaxation (9 atoms, 275 k-points, 6 steps): 86 s on 4 vCPUs (Intel Xeon).", "r²SCAN relaxation (9 atoms, 686 k-points, 5 steps): 37 s on 16 vCPUs (Intel Xeon).", "r²SCAN single point with band energies (9 atoms, 300 k-points, bands at 118 k-points): 22 s on 16 vCPUs (Intel Xeon).", "r²SCAN single point with density of states (9 atoms, 144 k-points, 1,152-point k-mesh for the density of states): 62 s on 4 vCPUs (Intel Xeon).", "r²SCAN+SOC single point with density of states (9 atoms, 144 k-points, 1,152-point k-mesh for the density of states): 53 s on 16 vCPUs (Intel Xeon).", "Together these used 1.8 vCPU-hours."]}}